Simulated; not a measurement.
{"material": "amorphous La₂Si₂O₇ on SiGe", "family": "amorphous insulators on silicon, germanium and other cubic channels", "design": {"channel": "SiGe", "host": "Si", "guest": "La", "share": 0.5, "nitrogen": 0}, "what": "band alignment of amorphous La₂Si₂O₇ and SiGe(001), as the mean of 10 stacks", "method": "A stack is periodic, with two abrupt interfaces on SiGe(001), and has no native oxide, interlayer, hydrogen or fixed charge. The insulator has just enough extra anions to take the electrons of the faces' cut bonds. The channel is an unstrained, ordered cell of eight atoms, and not a random alloy. The insulator was melted and quenched between the faces by the learned potential PET-MAD, with every mass set to 25 u, under restraints that keep the channel whole, its back bonds free of anions, the anions apart and the film unpolarised. Then r²SCAN relaxed it for up to about eight steps at one k-point, with the channel's inner planes held, and lined up the two sides by the potentials at their atoms. The insulator's edges are medians over 6 cells of the glass alone, which PET-MAD quenched and r²SCAN relaxed. They are from PBE0 with 1/ε∞ of exact exchange, in one snapshot of PET-MAD's zero-point and 300 K vibrations. The channel's edges are HSE06's at r²SCAN's lattice, with the valence edge raised as spin–orbit coupling raises r²SCAN's. The code is our DFT code, but for the channel's lattice and spin–orbit shift and the glass's ε∞, which are VASP's. The optical permittivity is from r²SCAN in VASP.", "check_against_measurements": {"summary": "This method failed its check, against internal photoemission from one group on 12 channels and photoemission from seven groups on silicon. Between channels, a change in the insulator's conduction edge over the channel's valence edge was 0.68 eV off (root mean square), where 0.5 was allowed and predicting no change gives 0.70. A change of insulator was 0.69 eV off for electrons, against 0.64, and 0.87 for holes, against 0.92. Without silica, both were about twice as far off as predicting no change. Against internal photoemission, the conduction edges of insulators other than silica lay 0.5 eV too low on silicon, on average, and 0.5 eV too high on germanium. Barriers for holes were 0.7 eV too high on average, and Al₂O₃'s and HfO₂'s on silicon 0.9 to 2.3 eV too high. Nine of the alloy channels weren't compared, SiGe among them. The channel's gap, which the barrier for electrons subtracts, is unchecked, as are the density, the permittivity and the bonds.", "properties": {}}, "caveats": ["The potential feels no long-range field, and it sets where the ions near the interface end up, and so the interface's dipole. Melting eight pairs again in r²SCAN moved their mean barriers by up to 0.7 eV, and the standard errors leave that out.", "A stack has a gap if r²SCAN gives it over 0.3 eV at its one k-point. The others are averaged in, and the mean is unsound if they are the majority.", "By our own rule, a cell is partly crystallised if its cations' strongest Bragg peak is over half a perfect crystal's. Glassy ones have 0.15 to 0.4 of it, and some lie between.", "The hybrid's gaps of these glasses can miss those of real films by about 2 eV either way. Silica's is 9.9 eV against a measured 8.9 (Afanas'ev and Stesmans, 2000)."], "percent_of_stacks_with_a_gap": 80.0, "channel_gap_ev": 0.881, "values": {"electron_barrier_ev": 2.935, "hole_barrier_ev": 2.938, "insulator_gap_ev": 6.754, "density_g_cm3": 4.48, "optical_permittivity": 3.163}, "standard_errors_of_sampling": {"electron_barrier_ev": 0.19, "hole_barrier_ev": 0.162, "insulator_gap_ev": 0.144, "density_g_cm3": 0.024, "optical_permittivity": 0.019}, "standard_deviation_between_stacks_ev": 0.474, "with_the_glass_edges_from": {"r2scan": {"electron_barrier_ev": 2.068, "hole_barrier_ev": 1.675}, "hse06": {"electron_barrier_ev": 2.405, "hole_barrier_ev": 2.39}, "dielectric_dependent_pbe0_at_rest": {"electron_barrier_ev": 2.966, "hole_barrier_ev": 3.17}}, "partly_crystallised_but_counted_with_the_rest": {"stacks": "0 of 10", "cells_of_the_glass": "0 of 6"}, "definitions": "The barrier for holes is the channel's valence edge less the insulator's, and that for electrons is the insulator's conduction edge less the channel's. By our own rule, the glass's valence edge passes over one filled level for every 20 anions, which in oxides usually puts it 0.2 to 0.7 eV under the highest, and with nitrogen can put it further. Its conduction edge passes over up to as many empty levels that are spread over fewer than ten atoms.", "run_times": ["r²SCAN and HSE06 on the channel's crystal in our DFT code (8 atoms): 40 s on 16 vCPUs (AMD EPYC).", "melt, quench and vibrations of the glass with PET-MAD, 6 runs (99 atoms): 2,179 to 2,580 s each on 4 vCPUs (AMD EPYC).", "r²SCAN relaxation of the glass in our DFT code, 6 runs (99 atoms): 121 to 336 s each on 16 vCPUs (AMD EPYC, Intel Xeon).", "levels of the glass in our DFT code, once with HSE06 and twice with dielectric-dependent PBE0, 6 runs (99 atoms): 197 to 767 s each on 16 vCPUs (AMD EPYC, Intel Xeon).", "melt and quench of the insulator on the channel with PET-MAD, 10 runs (225 atoms): 513 to 2,473 s each on 16 vCPUs (AMD EPYC, Intel Xeon).", "r²SCAN relaxation of the stack in our DFT code, 10 runs (225 atoms): 178 to 400 s each on 16 vCPUs (AMD EPYC, Intel Xeon)."]}